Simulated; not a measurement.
{"formula": "Rb2Pb2PaS6", "space_group": "C2/m", "property": "relaxed structure and formation energy", "method": {"name": "r²SCAN+rVV10", "program": "dft", "known_error": "On compounds of Pa to Cm in our tests, with or without rVV10, it missed over 50 measured formation enthalpies by 0.07 to 0.08 eV per atom and 147 volumes by 2.2% on average. Its competing phases and elements may have used any of our builds. Put on one zero, their energies agreed within 0.13 meV per atom in nine of ten, but about one magnetic run in fifty ended in another state."}, "notes": ["A learned potential took the relaxation's first steps, and DFT finished it. No distortion of lower symmetry was looked for, except any that an order of spins or orbitals brings, so the crystal may be unstable against one.", "The values with spin–orbit coupling rest on a further run, with no atom moved. All the others leave it out. With Pa to Cm we haven't tested the coupling's effect on the formation energy against measurement, and it can differ much between functionals and between programs.", "The hull is built from a list of measured and predicted phases of these elements, in the same method. Most of those were relaxed by a learned potential and then loosely by DFT, which in a few left the potential's cell as it was.", "In our tests the cohesive energies of Th to Cm missed by up to 1 eV per atom.", "Without spin–orbit coupling, which lowers free atoms of Tl, Pb, Bi and Po, the cohesive energy is too high.", "The states at the Fermi level are averaged over about 0.1 eV.", "A label such as S1 counts that element's sites, in the structure's order.", "The formation energy is relative to bcc Rb, fcc Pb, tetragonal Pa and orthorhombic S₈.", "Our list of phases has no other structure of this formula, so none was compared.", "Few compounds of Pa have been made, so a missing competing phase is likelier than usual.", "Protactinium has no stable isotope, so this crystal is radioactive."], "values": {"formation_energy_eV_per_atom": -1.23, "energy_above_hull_meV_per_atom": 74, "cohesive_energy_eV_per_atom": 4.25, "band_gap_eV": 0.0, "states_at_fermi_level_per_eV_per_atom": 0.48, "unenhanced_sommerfeld_coefficient_mJ_per_K2_per_mol_of_atoms": 1.14, "density_g_per_cm3": 4.97, "volume_Å3_per_atom": 30.66, "magnetic_order": "none", "formation_energy_with_spin_orbit_eV_per_atom": -1.193, "band_gap_with_spin_orbit_eV": 0.0, "states_at_fermi_level_with_spin_orbit_per_eV_per_atom": 0.48, "dimensions_of_bonding": 3, "is_polar": false, "nearest_neighbours_Å": {"Pa–S": 2.65, "Pb–S": 2.87, "Rb–S": 3.31}, "neighbours": {"Rb": "6 S (2 at 3.31, 2 at 3.34 and 2 at 3.35 Å)", "Pb": "6 S (2 at 2.87, 2 at 2.90 and 2 at 2.91 Å) [PbS₆ octahedron, angles 80 to 96°]", "Pa": "6 S (2 at 2.65 and 4 at 2.66 Å) [PaS₆ octahedron]", "S1": "1 Pa at 2.65 Å, 2 Pb at 2.90 Å and 2 Rb at 3.31 Å", "S2": "1 Pa at 2.66 Å, 2 Pb at 2.87 and 2.91 Å and 2 Rb at 3.34 and 3.35 Å"}, "lowest_mixture_of_other_formulas": [{"formula": "Rb3Pb2PaS6", "space_group": "C2/m", "share_of_atoms": 0.409, "formation_energy_eV_per_atom": -1.414, "structure_is_from": "Alexandria"}, {"formula": "PbS", "space_group": "Fm-3m", "share_of_atoms": 0.227, "formation_energy_eV_per_atom": -0.671, "structure_is_from": "the Materials Project"}, {"formula": "RbPaS3", "space_group": "Pm-3m", "share_of_atoms": 0.227, "formation_energy_eV_per_atom": -1.804, "structure_is_from": "OQMD"}, {"formula": "Rb3PaS8", "space_group": "I-42m", "share_of_atoms": 0.136, "formation_energy_eV_per_atom": -1.195, "structure_is_by_analogy": true}], "energy_above_that_mixture_meV_per_atom": 74}, "structure": {"cell": {"a": 7.173, "b": 12.143, "c": 8.131, "beta": 107.76}, "sites": [["Rb", "4g", 0, 0.1766, 0], ["Pb", "4h", 0, 0.3333, 0.5], ["Pa", "2c", 0, 0, 0.5], ["S", "4i", 0.2345, 0, 0.3035], ["S", "8j", 0.223, 0.155, 0.6964]], "relaxed_in": "r²SCAN+rVV10", "before_relaxation": {"source": "a calculated one from the Alexandria database", "space_group": "C2/m", "cell": {"a": 7.254, "b": 12.302, "c": 8.267, "beta": 107.94}, "sites": [["Rb", "4g", 0, 0.1748, 0], ["Pb", "4h", 0, 0.3323, 0.5], ["Pa", "2c", 0, 0, 0.5], ["S", "4i", 0.2333, 0, 0.3075], ["S", "8j", 0.2212, 0.1541, 0.6944]]}}, "notes_on_the_results": {"notes": ["Through its 6 S, Pb shares edges with 3 Pb and 3 Pa. Through its 6 S, Pa shares edges with 6 Pb. That count leaves out Rb.", "No moments survive from a start with parallel spins.", "Its Fermi level lies about 0.3 eV below a gap of about 1.5 eV, with 1 hole between them for every 11 atoms."]}, "run_times": {"relaxation_and_ground_state": ["The learned potential PET-MAD, first guess at the structure, which DFT may not use (11 atoms): 26 s on 4 vCPUs (Intel Xeon).", "r²SCAN+rVV10 single point, 2 runs (11 atoms): 18 s (100 k-points, light settings) and 30 s (24 k-points, spin-polarised) on 4 vCPUs (Intel Xeon).", "r²SCAN+rVV10 single point, 2 runs (11 atoms): 5 s (100 k-points, spin-polarised, light settings) and 14 s (294 k-points) on 16 vCPUs.", "r²SCAN+rVV10 relaxation (11 atoms, 108 k-points, 5 steps): 18 s on 16 vCPUs (Intel Xeon).", "r²SCAN+rVV10 single point with band energies (11 atoms, 180 k-points, bands at 213 k-points): 16 s on 16 vCPUs (Intel Xeon).", "r²SCAN+rVV10 single point with density of states (11 atoms, 63 k-points, 504-point k-mesh for the density of states): 19 s on 16 vCPUs (Intel Xeon).", "r²SCAN+rVV10+SOC single point with density of states (11 atoms, 63 k-points, 504-point k-mesh for the density of states): 51 s on 16 vCPUs (Intel Xeon).", "Together these used 38 vCPU-minutes."]}}